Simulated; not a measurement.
{"formula": "ScPd4Au", "space_group": "Cmmm", "property": "Mössbauer parameters", "of": {"nucleus": "197Au"}, "method": {"name": "r²SCAN", "program": "dft", "known_error": "Those of linear gold(I) were 11 to 38% too small, and those of square-planar gold(III) up to 1.9 mm/s off, most of all where the measured one is near zero."}, "notes": ["Spin–orbit coupling is left out, which can move the gradients at and beside Au. In our tests it moved some heavy elements' by next to nothing, and Bi's in Bi₂Se₃ by over half.", "The line was fitted to shifts from −1.47 to +2.45 mm/s, so one outside that range may be further off."], "structure": {"cell": {"a": 4.049, "b": 11.578, "c": 4.061}, "sites": [["Sc", "2a", 0, 0, 0], ["Pd", "4i", 0, 0.3354, 0], ["Pd", "4j", 0, 0.168, 0.5], ["Au", "2c", 0.5, 0, 0.5]], "relaxed_in": "r²SCAN", "starting_structure": "a calculated one from the Alexandria database"}, "values": {"sites": {"Au": {"isomer_shift_mm_per_s": null, "quadrupole_splitting_mm_per_s": -1.83, "Vzz_1e21_V_per_m2": -17.3, "asymmetry": 0.03, "Vzz_axis": "along b"}}}, "ground_state": {"method": "r²SCAN", "program": "dft", "energy_above_hull_meV_per_atom": 17, "magnetic_order": "none"}, "notes_on_the_results": {"notes": ["The parameters are for atoms at rest. Velocities are for the γ ray of 77.3 keV. The splitting has the sign of eQVzz, for the ground level's tabulated quadrupole moment Q of +547 mb (Stone, IAEA, INDC(NDS)-0833, 2021).", "At Au the isomer shift comes out as +3.23 mm/s.", "By Löwdin's projections in the DFT code, Au's d orbitals hold 9.64 electrons, and dxy + dx²−y² − (dxz + dyz)/2 − dz² is −0.03, with z along the axis of Vzz. These counts move charge from anions to cations, so they compare only between sites with like neighbours, and to about 0.03 electron. A positive imbalance makes Vzz more positive, but uneven p orbitals, which aren't counted, often outweigh it.", "The isomer shift is against a source in Pt, from the density at the nucleus by a straight line that is fitted to the measured shifts of 12 sites. It misses those by nearly a fifth of their range, so the shift isn't given as a value."]}, "run_times": {"this_property": ["r²SCAN single point with electric field gradients (6 atoms, 4,080 k-points): 3.2 min on 4 vCPUs (Intel Xeon).", "r²SCAN single point with electric field gradients on a coarser k-mesh as a check (6 atoms, 1,944 k-points): 59 s on 4 vCPUs (Intel Xeon).", "r²SCAN single point (6 atoms, 900 k-points): 28 s on 4 vCPUs (AMD EPYC).", "Together these used 19 vCPU-minutes."]}}